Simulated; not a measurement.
{"formula": "Gd3Bi2O8", "space_group": "Cm", "property": "electronic permittivity and Born charges", "method": {"name": "HSE06 perturbation theory, with the ions held, on the structure from r²SCAN, in its magnetic order and averaged over that order's domains", "program": "dft", "known_error": "In our tests of HSE06 on 15 magnetic insulators, beside four in which it gave no value or didn't finish, the electronic permittivity was typically 6% from the measured one, and no crystal's mean error was much over 10%, except in two compounds of Eu, whose values were 20 and 51% too high."}, "notes": ["The structure's stability wasn't tested in HSE06.", "The values leave out spin–orbit coupling.", "The remaining notes are on the crystal's structure and ground state.", "r²SCAN can choose the wrong magnetic order, or give one to a crystal that really has none."], "caution": "Some of these results are doubtful; see the notes after them.", "values": {"electronic_permittivity": null, "refractive_index": null, "principal_refractive_indices": null, "birefringence": null, "reflectance_below_the_gap": null, "electronic_polarisability_Å3_per_formula_unit": null, "electronic_permittivity_tensor": null, "born_charges_e": null}, "structure": {"cell": {"a": 13.106, "b": 3.735, "c": 9.614, "beta": 120.55}, "sites": [["Gd", "2a", 0, 0, 0], ["Gd", "2a", 0.1675, 0, 0.7516], ["Gd", "2a", 0.5544, 0, 0.374], ["Bi", "2a", 0.3813, 0, 0.6203], ["Bi", "2a", 0.7773, 0, 0.1812], ["O", "2a", 0.1714, 0, 0.5049], ["O", "2a", 0.1973, 0, 0.0166], ["O", "2a", 0.3558, 0, 0.3378], ["O", "2a", 0.3719, 0, 0.8584], ["O", "2a", 0.5814, 0, 0.6367], ["O", "2a", 0.6045, 0, 0.1678], ["O", "2a", 0.9485, 0, 0.1954], ["O", "2a", 0.9749, 0, 0.7411]], "relaxed_in": "r²SCAN", "starting_structure": "a calculated one from the Materials Project"}, "ground_state": {"method": "r²SCAN", "program": "dft", "energy_above_hull_meV_per_atom": 98, "magnetic_order": "antiferromagnetic"}, "notes_on_the_results": {"notes": ["The numbers that follow are only as calculated, and are too unsure to count as results. The response to a field didn't converge with the k-points of our usual mesh, and a run on a finer one gave no result.", "Electronic permittivity ε∞, with the ions held: 11.74 along b, and from 4.72 to 5.31 in the plane of a and c, with a mean of 7.26. Well below the gap and above the vibrations, the mean gives a refractive index of 2.694, and the birefringence is 1.254.", "Born charges in e, as means over directions, with their range over an element's sites: Gd +3.76 to +4.01, Bi +4.23 to +4.81, O −2.73 to −2.43.", "Where the gap without exact exchange is narrow or closed, as it is here, HSE06's electronic permittivity can be far off.", "The remaining notes are on the crystal's structure and ground state.", "The ground state's band edges weren't searched for again with spin–orbit coupling, so its gap with that may be too wide.", "In r²SCAN, a gap as narrow as this crystal's is often half the real one, or less."]}, "run_times": {"this_property": ["HSE06 single point (26 atoms, 24 k-points, spin-polarised): 2.6 min on 16 vCPUs (AMD EPYC).", "HSE06 DFPT permittivity and Born charges with their ground state (26 atoms, 24 k-points, spin-polarised): 79 min on 32 vCPUs (AMD EPYC).", "PBEsol single point, 3 runs (26 atoms, spin-polarised): from 17 s (36 k-points) to 62 s (240 k-points) on 16 vCPUs (AMD EPYC), summing to 2.0 min.", "PBEsol single point with band energies, 3 runs (26 atoms, 240 k-points, spin-polarised): from 99 s (bands at 15 k-points) to 4.2 min (bands at 314 k-points) on 16 vCPUs (AMD EPYC), summing to 7.5 min.", "HSE06 DFPT permittivity and Born charges with their ground state, unfinished (26 atoms, 80 k-points, spin-polarised): 20 h on 32 vCPUs (AMD EPYC).", "Together these used 685 vCPU-hours."]}}